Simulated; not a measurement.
{"material": "Hf0.5Zr0.5O2 with Zn on 3.12% of the cation sites and compensating vacancies on 1.56% of the O sites, as a (001) film at +2% biaxial strain", "series": ["Hf0.5Zr0.5O2 with 1 X on cation sites and 1 anion vacancy, in a cell of 32 formula units, as a (001) film at +2% strain: the element X changes", "Hf0.5Zr0.5O2 with 1 Zn on cation sites and 1 anion vacancy, in a cell of 32 formula units, as a (001) film: the strain changes"], "method": "Plane-wave PAW DFT in our DFT code, with static nuclei, in a neutral periodic cell of 32 formula units, Zr16Hf15ZnO63. Structures were searched with the learned potential PET-MAD, which also proposed the steps, and relaxed on r²SCAN+rVV10's forces at the k-point (¼, ¼, ¼). Values in r²SCAN, PBEsol and LDA are each relaxed again in that functional, on its own lattice, and HSE06's are single points on the r²SCAN+rVV10 structures. Energies, gaps and charges are taken on four k-points that include Γ, after a search for lower electronic states, which also tries spin in the main method, and in the others if the gap is narrow. A gap is between the last filled and the first empty level there, a defect's included. The smooth cutoff is centred at 570 eV, or 510 eV in HSE06. The film is a bulk cell with no surfaces, whose plane is held at this strain from the same composition's stress-free polar phase (positive is tensile). It can stretch and shear out of that plane. The polar phase's long axis is a, its polar and spacer layers alternate along b, and its polar axis is c. Space groups are those of the pure oxides. Each phase was tested for a plateau by relaxing its atoms further, towards 0.001 eV/Å, and then its cell if they moved, and any fall of over 0.5 meV per formula unit was kept. The cations are in one fixed quasi-random arrangement. Coordinations are Hoppe's effective ones, with their weighted bond lengths. PET-MAD tried each compensating vacancy or guest anion on each site in turn, separately in each stress-free phase. The search for the tetragonal phase leans against forms in which Hf and Zr lose their eighth bond, and of two searches for a sevenfold phase, one that keeps it whole is preferred to one that half collapses. Each rival phase is clamped to the same plane, in the lowest of the orientations that fit it best. The polar phase has the film's named orientation, and is listed again in its own lowest one, which is the fair match for its rivals. Lattices are in the first one's axes. The orientations that are tried follow the pure phase's shape and symmetry, so with dopants or vacancies an untried one can lie lower. The other methods keep the main one's orientations, which needn't be their lowest, as the functionals differ in how far they favour a denser one. A phase that wasn't found may last in an orientation that fits less well. Two cells' levels are lined up by the mean electrostatic potential at their O atoms. There is no vibrational, surface or interface energy.", "known_errors": ["The checks against measurements give mean differences, for r²SCAN+rVV10 unless another method is named. Our marks were set beforehand. A value's is in brackets, and changes between compositions or stresses have to be within 50% of their size, with 80% going the right way.", "The polar phase's lattice constants, against measured ones of HfO2 with Ce, Y or Zr and of ZrO2: 0.6% off on 16 values (mark 1%). This met our marks.", "The HSE06 gap, against a film of Hf0.5Zr0.5O2: 6% too high on 1 value (mark 10%). This met our marks.", "The tetragonal phase's energy over the monoclinic's at 0 K, against the heats of that change in hot HfO2 and ZrO2: 28% too high on 2 values (mark 30%); the change is 98% off. This missed our marks.", "Whether the dopants with which one lab found a high remanent polarisation (Y, La, Sr, Ba, Nd, Sm and Er) favour polar over monoclinic HfO2, at 6.25%, more than those with a low one (Al, Ga, In, Mg, Co and Ni): 42 of 42 pairs go the right way. This met our marks. The order within either group wasn't tested.", "Which way HfO2's phases move with more Y, Sr, Ba, Mg or Ce, against experiment: 5 of 6 go the right way. This met our marks. The wrong one is Mg's.", "Other dopants weren't checked, nor the effects of vacancies or strain.", "VASP's r²SCAN+rVV10 differs by 6% on 23 energies (of 36 meV per formula unit on average).", "In undoped crystals, on 33 energies (of 47 meV per formula unit on average), the differences from the RPA are 6% for r²SCAN+rVV10, 33% for r²SCAN, 13% for PBEsol, 35% for LDA and 50% for HSE06.", "A doped cell's stress-free phases are searched twice, the second time harder. So a lower form may remain.", "Another quasi-random arrangement of the dopants changed 84 energies between phases by 24% on average, and 28 meV per formula unit at most."], "doubts": ["Some of these results are doubtful; see the notes after them."], "energy_over_the_polar_phase_meV_per_formula_unit": {"monoclinic (P2₁/c)": {"r²SCAN+rVV10": -69.3, "r²SCAN": -84.9, "PBEsol": -84.7, "LDA": -74.2, "HSE06": -94.4, "methods_agree_on_the_sign": "yes"}, "antipolar orthorhombic (Pbca)": {"r²SCAN+rVV10": -21.7, "r²SCAN": -14.6, "PBEsol": -18.3, "LDA": -22.4, "HSE06": -10.3, "methods_agree_on_the_sign": "yes"}, "tetragonal (P4₂/nmc)": {"r²SCAN+rVV10": 36.7, "r²SCAN": 24.9, "PBEsol": 26.4, "LDA": 35.8, "HSE06": 35.1, "methods_agree_on_the_sign": "yes"}, "best-oriented polar": {"r²SCAN+rVV10": -14.7, "r²SCAN": -14.4, "PBEsol": -13.5, "LDA": -13.5, "HSE06": -13.3, "methods_agree_on_the_sign": "yes"}}, "lowest_of_these": {"r²SCAN+rVV10": "monoclinic", "r²SCAN": "monoclinic", "PBEsol": "monoclinic", "LDA": "monoclinic", "HSE06": "monoclinic"}, "changes": {"from": "Hf0.5Zr0.5O2 with Zn on 3.12% of the cation sites and compensating vacancies on 1.56% of the O sites, as a (001) film at 0% biaxial strain", "the monoclinic (P2₁/c) phase's energy over that of the polar phase in the film's named orientation, in meV per formula unit": {"r²SCAN+rVV10": -36.9, "r²SCAN": -39.2, "PBEsol": -36.6, "LDA": -37.1, "HSE06": -39.9, "methods_agree_on_the_sign": "yes"}, "the antipolar orthorhombic (Pbca) phase's energy over that of the polar phase in the film's named orientation, in meV per formula unit": {"r²SCAN+rVV10": -10.9, "r²SCAN": -7.8, "PBEsol": -10.2, "LDA": -12.4, "HSE06": -4.9, "methods_agree_on_the_sign": "yes"}, "the tetragonal (P4₂/nmc) phase's energy over that of the polar phase in the film's named orientation, in meV per formula unit": {"r²SCAN+rVV10": -2.1, "r²SCAN": -14.4, "PBEsol": -10.5, "LDA": 6.5, "HSE06": -3.5, "methods_agree_on_the_sign": "no", "note": "The other case's record lists a doubt on this."}, "the best-oriented polar phase's energy over that of the polar phase in the film's named orientation, in meV per formula unit": {"r²SCAN+rVV10": -14.7, "r²SCAN": -14.4, "PBEsol": -13.5, "LDA": -13.5, "HSE06": -13.3, "methods_agree_on_the_sign": "yes"}, "the polar phase's gap, in eV": {"r²SCAN+rVV10": -0.08, "r²SCAN": -0.06, "PBEsol": -0.05, "LDA": -0.08, "HSE06": -0.06, "methods_agree_on_the_sign": "yes"}, "the polar phase's last filled and first empty levels, in eV": {"HSE06": [0.01, -0.05]}}, "phases": {"polar orthorhombic (Pca2₁)": {"search": "PET-MAD relaxed 17 starts, of which 17 kept this phase, and r²SCAN+rVV10 refined 1.", "r²SCAN+rVV10": {"a_b_c_A": [5.348, 5.139, 5.019], "angles_deg": [90.0, 89.9, 90.0], "volume_per_cation_site_A3": 34.48, "by_element": {"Zn": {"coordination": 5.0, "bond_A": 2.084, "bader_charge_e": 1.36}, "Hf": {"coordination": 6.5, "bond_A": 2.138, "bader_charge_e": 2.73}, "Zr": {"coordination": 6.5, "bond_A": 2.153, "bader_charge_e": 2.69}, "O": {"coordination": 3.3, "bond_A": 2.144, "bader_charge_e": -1.35}}, "mean_anion_shifts_from_fluorite_A": {"tetragonal_along_a": 0.372, "polar_along_c": 0.247, "antipolar_along_c": 0.257}, "mean_stress_in_the_plane_GPa": 7.9, "rms_shift_from_the_pure_phase_A": 0.1}, "r²SCAN": {"a_b_c_A": [5.366, 5.15, 5.036], "angles_deg": [90.0, 89.8, 90.0]}, "PBEsol": {"a_b_c_A": [5.341, 5.133, 5.01], "angles_deg": [89.9, 89.9, 90.0]}, "LDA": {"a_b_c_A": [5.294, 5.095, 4.963], "angles_deg": [89.9, 89.9, 90.0]}, "gap_eV": {"r²SCAN+rVV10": 3.87, "r²SCAN": 3.96, "PBEsol": 3.5, "LDA": 3.44, "HSE06": 5.08}, "lowest_sites_found": [{"what": "anion vacancy", "bonded_sites": ["Hf", "Zn", "Zr"], "nearest_dopant_A": 2.1}]}, "monoclinic (P2₁/c)": {"search": "PET-MAD relaxed 20 starts, of which 20 kept this phase, and r²SCAN+rVV10 refined 2.", "r²SCAN+rVV10": {"a_b_c_A": [5.348, 5.139, 5.135], "angles_deg": [89.8, 99.7, 90.0], "volume_per_cation_site_A3": 34.78, "by_element": {"Zn": {"coordination": 5.3, "bond_A": 2.108, "bader_charge_e": 1.37}, "Hf": {"coordination": 6.6, "bond_A": 2.122, "bader_charge_e": 2.72}, "Zr": {"coordination": 6.6, "bond_A": 2.135, "bader_charge_e": 2.68}, "O": {"coordination": 3.4, "bond_A": 2.13, "bader_charge_e": -1.35}}, "mean_stress_in_the_plane_GPa": -0.1}, "r²SCAN": {"a_b_c_A": [5.366, 5.15, 5.148], "angles_deg": [89.8, 99.7, 90.0]}, "PBEsol": {"a_b_c_A": [5.341, 5.133, 5.132], "angles_deg": [89.8, 99.9, 90.0]}, "LDA": {"a_b_c_A": [5.294, 5.095, 5.091], "angles_deg": [89.8, 100.0, 90.0]}, "gap_eV": {"r²SCAN+rVV10": 4.26, "r²SCAN": 4.29, "PBEsol": 3.72, "LDA": 3.7, "HSE06": 5.37}, "last_filled_and_first_empty_levels'_shifts_from_the_polar_phase_eV": {"HSE06": [-0.02, 0.28]}, "lowest_sites_found": [{"what": "anion vacancy", "bonded_sites": ["Hf", "Zn", "Zr"], "nearest_dopant_A": 2.1}]}, "antipolar orthorhombic (Pbca)": {"search": "PET-MAD relaxed 18 starts, of which 18 kept this phase, and r²SCAN+rVV10 refined 1.", "r²SCAN+rVV10": {"a_b_c_A": [5.348, 5.139, 4.937], "angles_deg": [90.0, 89.6, 90.0], "volume_per_cation_site_A3": 33.92, "by_element": {"Zn": {"coordination": 5.8, "bond_A": 2.162, "bader_charge_e": 1.37}, "Hf": {"coordination": 6.7, "bond_A": 2.139, "bader_charge_e": 2.73}, "Zr": {"coordination": 6.7, "bond_A": 2.16, "bader_charge_e": 2.69}, "O": {"coordination": 3.4, "bond_A": 2.148, "bader_charge_e": -1.35}}, "mean_stress_in_the_plane_GPa": 6.8}, "r²SCAN": {"a_b_c_A": [5.366, 5.15, 4.952], "angles_deg": [90.0, 89.6, 90.0]}, "PBEsol": {"a_b_c_A": [5.341, 5.133, 4.93], "angles_deg": [90.0, 89.6, 90.0]}, "LDA": {"a_b_c_A": [5.294, 5.095, 4.889], "angles_deg": [90.0, 89.6, 90.0]}, "gap_eV": {"r²SCAN+rVV10": 4.14, "r²SCAN": 4.22, "PBEsol": 3.69, "LDA": 3.64, "HSE06": 5.32}, "last_filled_and_first_empty_levels'_shifts_from_the_polar_phase_eV": {"HSE06": [-0.13, 0.11]}, "lowest_sites_found": [{"what": "anion vacancy", "bonded_sites": ["Hf", "Hf", "Zn"], "nearest_dopant_A": 2.0}]}, "tetragonal (P4₂/nmc)": {"search": "PET-MAD relaxed 25 starts, of which 25 kept this phase, and r²SCAN+rVV10 refined 4.", "r²SCAN+rVV10": {"a_b_c_A": [5.348, 5.139, 5.029], "angles_deg": [90.1, 91.6, 90.0], "volume_per_cation_site_A3": 34.54, "by_element": {"Zn": {"coordination": 3.6, "bond_A": 1.962, "bader_charge_e": 1.34}, "Hf": {"coordination": 6.1, "bond_A": 2.12, "bader_charge_e": 2.73}, "Zr": {"coordination": 6.1, "bond_A": 2.141, "bader_charge_e": 2.69}, "O": {"coordination": 3.0, "bond_A": 2.127, "bader_charge_e": -1.35}}, "mean_stress_in_the_plane_GPa": 6.8, "rms_shift_from_the_pure_phase_A": 0.21, "share_of_Hf_and_Zr_with_eight_bonds_of_those_that_vacancies_allow": 0.52}, "r²SCAN": {"a_b_c_A": [5.366, 5.15, 5.077], "angles_deg": [90.8, 93.4, 90.0]}, "PBEsol": {"a_b_c_A": [5.341, 5.133, 5.058], "angles_deg": [90.6, 93.6, 90.0]}, "LDA": {"a_b_c_A": [5.294, 5.095, 4.978], "angles_deg": [90.0, 91.7, 90.0]}, "gap_eV": {"r²SCAN+rVV10": 4.37, "r²SCAN": 4.45, "PBEsol": 3.93, "LDA": 3.93, "HSE06": 5.54}, "last_filled_and_first_empty_levels'_shifts_from_the_polar_phase_eV": {"HSE06": [-0.21, 0.26]}, "lowest_sites_found": [{"what": "anion vacancy", "bonded_sites": ["Hf", "Hf", "Zn", "Zr"], "nearest_dopant_A": 2.1}]}, "non-polar orthorhombic (Pbcn)": {"search": "PET-MAD relaxed 2 starts, of which 0 kept this phase, and r²SCAN+rVV10 refined 1.", "not_found": "In r²SCAN+rVV10 it relaxed to a structure nearer to the polar phase. It ended 0.10 Å rms from the pure polar phase, with 0 atoms over 0.7 Å from its sites, and 7% of the way to another variant of it. That end lies at -13.6 meV per formula unit from the polar phase."}, "best-oriented polar": {"search": "PET-MAD relaxed 18 starts, of which 18 kept this phase, and r²SCAN+rVV10 refined 2.", "r²SCAN+rVV10": {"a_b_c_A": [5.348, 5.139, 4.984], "angles_deg": [89.9, 89.7, 90.0], "volume_per_cation_site_A3": 34.24, "by_element": {"Zn": {"coordination": 4.9, "bond_A": 2.08, "bader_charge_e": 1.36}, "Hf": {"coordination": 6.6, "bond_A": 2.134, "bader_charge_e": 2.73}, "Zr": {"coordination": 6.5, "bond_A": 2.15, "bader_charge_e": 2.69}, "O": {"coordination": 3.3, "bond_A": 2.141, "bader_charge_e": -1.35}}, "mean_stress_in_the_plane_GPa": 5.7}, "r²SCAN": {"a_b_c_A": [5.366, 5.15, 4.998], "angles_deg": [90.0, 89.7, 90.0]}, "PBEsol": {"a_b_c_A": [5.341, 5.133, 4.976], "angles_deg": [89.9, 89.7, 90.0]}, "LDA": {"a_b_c_A": [5.294, 5.095, 4.932], "angles_deg": [89.9, 89.6, 90.0]}, "gap_eV": {"r²SCAN+rVV10": 3.96, "r²SCAN": 4.03, "PBEsol": 3.57, "LDA": 3.53, "HSE06": 5.15}, "last_filled_and_first_empty_levels'_shifts_from_the_polar_phase_eV": {"HSE06": [-0.04, 0.03]}}}, "r²SCAN+rVV10_structure_of_the_polar_phase": {"cell_A": [[10.696, 0.0, 0.0], [0.0, 10.278, 0.0], [0.021, 0.008, 10.037]], "fractional_positions": {"Zn": "0.0382 0.0236 0.0232", "Hf": "0.0156 0.0077 0.4979; 0.9838 0.2395 0.7515; 0.0168 0.5023 0.4963; 0.9848 0.7433 0.2505; 0.2649 0.2411 0.5009; 0.2671 0.7439 0.5002; 0.4837 0.2435 0.2510; 0.4837 0.2414 0.7481; 0.5106 0.5046 0.0016; 0.5159 0.5068 0.5018; 0.4826 0.7412 0.2508; 0.7354 0.0106 0.7465; 0.7664 0.2418 0.9977; 0.7673 0.2416 0.4976; 0.7465 0.7378 0.0098", "Zr": "0.9870 0.2396 0.2455; 0.0139 0.5104 0.0016; 0.9894 0.7348 0.7323; 0.2347 0.0063 0.2524; 0.2277 0.0082 0.7547; 0.2643 0.2437 0.9979; 0.2351 0.5089 0.2487; 0.2343 0.5054 0.7501; 0.2618 0.7466 0.9986; 0.5150 0.0093 0.9992; 0.5161 0.0101 0.4976; 0.4832 0.7438 0.7492; 0.7402 0.0092 0.2423; 0.7356 0.5026 0.2526; 0.7351 0.5059 0.7523; 0.7631 0.7445 0.4995", "O": "0.1464 0.1503 0.1349; 0.1124 0.1428 0.3794; 0.1362 0.1407 0.6261; 0.1147 0.1529 0.8769; 0.0670 0.4109 0.1765; 0.1820 0.4065 0.4271; 0.0670 0.4067 0.6749; 0.1831 0.4137 0.9299; 0.1353 0.6457 0.1244; 0.1115 0.6414 0.3746; 0.1375 0.6411 0.6216; 0.1058 0.6443 0.8723; 0.0710 0.9073 0.1907; 0.1844 0.9092 0.4336; 0.0641 0.9076 0.6756; 0.1670 0.9041 0.9259; 0.3923 0.1102 0.1244; 0.3630 0.1117 0.3746; 0.3881 0.1106 0.6232; 0.3612 0.1085 0.8740; 0.3209 0.3459 0.1768; 0.4314 0.3438 0.4283; 0.3172 0.3417 0.6771; 0.4318 0.3435 0.9232; 0.3866 0.6091 0.1246; 0.3619 0.6105 0.3748; 0.3880 0.6092 0.6234; 0.3580 0.6110 0.8747; 0.3213 0.8438 0.1756; 0.4318 0.8442 0.4254; 0.3152 0.8421 0.6782; 0.4301 0.8462 0.9248; 0.6401 0.1409 0.1217; 0.6143 0.1431 0.3715; 0.6378 0.1441 0.6224; 0.6085 0.1408 0.8725; 0.5675 0.4052 0.1762; 0.6804 0.4066 0.4285; 0.5676 0.4087 0.6791; 0.6823 0.4117 0.9298; 0.6313 0.6375 0.1304; 0.6096 0.6418 0.3779; 0.6393 0.6407 0.6284; 0.6049 0.6412 0.8805; 0.5742 0.9001 0.1703; 0.6840 0.9082 0.4222; 0.5692 0.9080 0.6744; 0.6933 0.9068 0.9231; 0.8909 0.1119 0.1150; 0.8644 0.1080 0.3700; 0.8881 0.1096 0.6186; 0.8516 0.1230 0.8617; 0.8187 0.3416 0.1749; 0.9295 0.3435 0.4229; 0.8165 0.3445 0.6721; 0.9271 0.3550 0.9190; 0.8822 0.6090 0.1227; 0.8608 0.6104 0.3740; 0.8890 0.6036 0.6218; 0.8594 0.6445 0.8736; 0.8246 0.8439 0.1653; 0.9325 0.8416 0.4274; 0.8223 0.8451 0.6780"}}, "notes_on_the_results": {"doubts": ["The cell that is listed as tetragonal is so only on average. It has distorted with the cell's own period, and only 52% of the Hf and Zr that could have eight bonds keep them. An undistorted tetragonal phase would lie higher."]}, "run_times": ["one phase's search with PET-MAD, and its r²SCAN+rVV10 relaxations in our DFT code, 10 runs (95 atoms): 557 to 2,485 s each on 4 vCPUs (AMD EPYC).", "tighter r²SCAN+rVV10 relaxations of the phases in our DFT code, 6 runs (95 atoms): 56 to 311 s each on 8 vCPUs (AMD EPYC 9755, Intel Xeon).", "one phase's r²SCAN+rVV10 relaxations in our DFT code as a clamped film, with starts and steps from PET-MAD, 6 runs (95 atoms): 137 to 557 s each on 8 vCPUs (AMD EPYC, AMD EPYC 9755).", "r²SCAN+rVV10 single points in our DFT code, with a search for lower electronic states and Bader charges (95 atoms): 1,991 s on 8 vCPUs (AMD EPYC 9755).", "the phases, bands and saddle relaxed again in r²SCAN, in our DFT code, with steps from PET-MAD (95 atoms): 7,583 s on 8 vCPUs (AMD EPYC 9755).", "tighter r²SCAN relaxations of the phases in our DFT code (95 atoms): 514 s on 8 vCPUs (AMD EPYC 9755).", "r²SCAN single points in our DFT code, with a search for lower electronic states (95 atoms): 1,157 s on 8 vCPUs (AMD EPYC 9755).", "the phases, bands and saddle relaxed again in PBEsol, in our DFT code, with steps from PET-MAD (95 atoms): 2,704 s on 8 vCPUs (AMD EPYC 9755).", "tighter PBEsol relaxations of the phases in our DFT code (95 atoms): 212 s on 8 vCPUs (AMD EPYC 9755).", "PBEsol single points in our DFT code, with a search for lower electronic states (95 atoms): 302 s on 8 vCPUs (AMD EPYC 9755).", "the phases, bands and saddle relaxed again in LDA, in our DFT code, with steps from PET-MAD (95 atoms): 3,115 s on 8 vCPUs (AMD EPYC 9755).", "tighter LDA relaxations of the phases in our DFT code (95 atoms): 243 s on 8 vCPUs (AMD EPYC 9755).", "LDA single points in our DFT code, with a search for lower electronic states (95 atoms): 209 s on 8 vCPUs (AMD EPYC 9755).", "HSE06 single points in our DFT code, with a search for lower electronic states, 3 runs (95 atoms): 16 to 75 s each on one H100."]}